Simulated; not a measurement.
{"material": "amorphous Ti₀.₉Lu₀.₁O₁.₉₅ on monolayer MoSe₂", "family": "amorphous insulators on monolayer channels", "design": {"channel": "MoSe2", "host": "Ti", "guest": "Lu", "share": 0.1, "nitrogen": 0}, "what": "one periodic stack of amorphous Ti₀.₉Lu₀.₁O₁.₉₅ and monolayer MoSe₂, with two interfaces", "formula": "Lu4Mo12Ti37H8O84Se24", "method": "A stack is periodic, with one perfect trigonal prismatic sheet of 12 formula units between the two faces of a film of the insulator. The film was melted and quenched alone by the learned potential PET-MAD, with every mass set to 25 u, and four hydrogens on each face, which extra anions balance (two H₂O in an oxide). Restraints kept it within 21 Å, the anions apart, and each hydrogen on an anion near its face. That potential, with D3's dispersion, laid the sheet on the film and set the stack's height. Then r²SCAN+rVV10 relaxed its atoms for up to about eight steps at Γ, and r²SCAN at one other k-point lined up the sheet and the film's middle by the potentials at their atoms. The insulator's edges are medians over 6 cells of the glass alone, which PET-MAD quenched and r²SCAN relaxed. They are from PBE0 with 1/ε∞ of exact exchange, in one snapshot of PET-MAD's zero-point and 300 K vibrations. The sheet is cut from the 2H crystal, as r²SCAN+rVV10 relaxes that. Its edges are the free sheet's in HSE06, each moved as spin–orbit coupling moves r²SCAN's. The code is our DFT code, but for the crystal, the spin–orbit shifts and the glass's ε∞, which are VASP's.", "check_against_measurements": {"summary": "This method failed its check, against 20 barriers for holes by photoemission on MoS₂ and WS₂ of one or more layers. A change of insulator was 1.31 eV off (root mean square), where 0.5 was allowed and predicting no change gives 1.28. The values were 1.0 eV off, and the worst, one each of TiO₂ and ZnO, 2.5 eV. Three changes of channel on silica were 0.95 eV off, against 0.57. Six conduction edges by internal photoemission were from 0.4 eV too low to 1.4 eV too high. These figures are from before hydrogen was tethered to the anions in the melt. The channel's gap, which the barrier for electrons subtracts, is unchecked, as are the density, the permittivity and the bonds.", "properties": {}}, "caveats": ["The barriers rest on the dipoles of the film's faces, which the potential and the assumed amount of hydrogen set, and the standard errors leave that out. The potential feels no long-range field, and nothing keeps a film unpolarised. So a stack's barriers are for the film's middle, between faces whose own can differ by 2 eV. An insulator that is grown on a sheet may meet it quite differently, and its screening of the sheet's gap isn't included.", "A stack has a gap if r²SCAN gives it over 0.3 eV at its one k-point. The others are averaged in, and the mean is unsound if they are the majority.", "By our own rule, a cell is partly crystallised if its cations' strongest Bragg peak is over half a perfect crystal's. Glassy ones have 0.15 to 0.4 of it, and some lie between.", "The hybrid's gaps of these glasses can miss those of real films by about 2 eV either way. Silica's is 9.9 eV against a measured 8.9 (Afanas'ev and Stesmans, 2000).", "The quick quench leaves defects in some films, such as molecules of water, or silicon with under four anions."], "this_stack": {"electron_barrier_ev": 0.085, "hole_barrier_ev": 2.846, "r2scan_gap_at_one_k_point_ev": 1.189}, "mean_of_all_stacks": {"electron_barrier_ev": 0.2, "hole_barrier_ev": 2.732, "percent_with_a_gap": 100.0}, "partly_crystallised": false, "strongest_bragg_peak_of_the_cations": 0.233, "closest_pair_across_without_hydrogen": {"atoms": "Se–O", "angstrom": 2.97}, "hydrogens_on_no_anion": 0, "oxygens_with_two_or_more_hydrogens": 2, "quench_ps": 14.7, "structure_from_learned_potential": {"lattice_angstrom": [[11.46, 0.0, 0.0], [-5.73, 9.924, 0.0], [0.0, 0.0, 24.417]], "sites_fractional": [["Mo", 0.167, 0.6858, 0.0651], ["Se", 0.8334, 0.3518, 0.9972], ["Se", 0.8325, 0.351, 0.1317], ["Mo", 0.3326, 0.0175, 0.0634], ["Se", 0.0002, 0.6851, 0.9973], ["Se", 0.9996, 0.6854, 0.133], ["Mo", 0.167, 0.1853, 0.064], ["Se", 0.8331, 0.8509, 0.9967], ["Se", 0.8323, 0.8514, 0.1321], ["Mo", 0.3346, 0.519, 0.0644], ["Se", 0.9994, 0.185, 0.9966], ["Se", 0.0002, 0.1854, 0.1317], ["Mo", 0.4983, 0.8504, 0.0642], ["Se", 0.1678, 0.5202, 0.9979], ["Se", 0.1669, 0.5179, 0.1326], ["Mo", 0.5002, 0.3525, 0.063], ["Se", 0.1654, 0.0176, 0.9962], ["Se", 0.1678, 0.0193, 0.1317], ["Mo", 0.6661, 0.6842, 0.0644], ["Se", 0.3328, 0.3521, 0.9958], ["Se", 0.3347, 0.3521, 0.1306], ["Mo", 0.8328, 0.0179, 0.0644], ["Se", 0.5004, 0.6848, 0.9964], ["Se", 0.5002, 0.6852, 0.1324], ["Mo", 0.6649, 0.1847, 0.0639], ["Se", 0.3322, 0.8498, 0.9962], ["Se", 0.3334, 0.8529, 0.1323], ["Mo", 0.8332, 0.5188, 0.0648], ["Se", 0.4996, 0.1845, 0.9954], ["Se", 0.4973, 0.1852, 0.1303], ["Mo", 0.9999, 0.8517, 0.0649], ["Se", 0.6685, 0.5193, 0.996], ["Se", 0.6653, 0.5174, 0.1323], ["Mo", 0.0004, 0.352, 0.0645], ["Se", 0.6657, 0.0174, 0.9964], ["Se", 0.6653, 0.0184, 0.1308], ["O", 0.2459, 0.3239, 0.5879], ["O", 0.42, 0.3766, 0.6614], ["Ti", 0.5484, 0.6785, 0.3397], ["O", 0.0133, 0.1803, 0.5355], ["O", 0.0572, 0.864, 0.6995], ["O", 0.4738, 0.3003, 0.4531], ["O", 0.6919, 0.4274, 0.683], ["O", 0.7216, 0.0041, 0.7707], ["O", 0.9632, 0.2335, 0.4245], ["O", 0.8583, 0.9156, 0.6983], ["Ti", 0.102, 0.8241, 0.4364], ["Ti", 0.8584, 0.5296, 0.6389], ["Ti", 0.2623, 0.0194, 0.347], ["O", 0.4417, 0.7587, 0.3353], ["Ti", 0.5754, 0.0231, 0.7748], ["O", 0.3888, 0.6802, 0.7718], ["Ti", 0.865, 0.8822, 0.4026], ["Ti", 0.6792, 0.5058, 0.3186], ["Ti", 0.6077, 0.538, 0.6622], ["Ti", 0.4211, 0.9825, 0.6501], ["O", 0.0197, 0.5901, 0.4697], ["Ti", 0.3271, 0.7805, 0.8157], ["Ti", 0.7585, 0.149, 0.2679], ["O", 0.8325, 0.3013, 0.4888], ["O", 0.9125, 0.3125, 0.2712], ["O", 0.639, 0.6324, 0.2912], ["O", 0.3525, 0.6519, 0.5422], ["O", 0.0764, 0.0663, 0.6217], ["Ti", 0.0491, 0.3437, 0.7302], ["O", 0.3721, 0.5282, 0.2827], ["Ti", 0.0381, 0.1956, 0.6097], ["Ti", 0.4982, 0.745, 0.6995], ["Ti", 0.3794, 0.127, 0.4699], ["Ti", 0.8368, 0.1196, 0.4752], ["O", 0.5053, 0.095, 0.5068], ["O", 0.9635, 0.0312, 0.3635], ["O", 0.5602, 0.5869, 0.5974], ["O", 0.5633, 0.6294, 0.7107], ["O", 0.9521, 0.7821, 0.3802], ["Ti", 0.2103, 0.3458, 0.5108], ["O", 0.4229, 0.8282, 0.4606], ["Ti", 0.0199, 0.5568, 0.8324], ["O", 0.1884, 0.2429, 0.4513], ["O", 0.1904, 0.8192, 0.3696], ["Ti", 0.0075, 0.6956, 0.5382], ["Ti", 0.2886, 0.7166, 0.6037], ["O", 0.8728, 0.5066, 0.8757], ["Ti", 0.7087, 0.2651, 0.6885], ["O", 0.8495, 0.8925, 0.581], ["Ti", 0.9818, 0.419, 0.4513], ["Ti", 0.7328, 0.9458, 0.5936], ["O", 0.0391, 0.8288, 0.5867], ["O", 0.423, 0.8974, 0.5837], ["O", 0.4457, 0.5321, 0.3842], ["O", 0.2528, 0.8393, 0.7696], ["O", 0.3538, 0.6265, 0.654], ["O", 0.9632, 0.7945, 0.4859], ["O", 0.0075, 0.031, 0.2348], ["O", 0.1791, 0.0044, 0.4375], ["O", 0.3898, 0.4675, 0.4971], ["Lu", 0.5076, 0.9427, 0.3825], ["Lu", 0.0455, 0.9905, 0.5297], ["O", 0.405, 0.056, 0.4004], ["O", 0.4858, 0.9146, 0.7157], ["Ti", 0.1069, 0.7497, 0.7208], ["O", 0.9658, 0.44, 0.376], ["Ti", 0.9379, 0.8576, 0.6484], ["O", 0.861, 0.1032, 0.6377], ["Ti", 0.2933, 0.4359, 0.6626], ["O", 0.0261, 0.3833, 0.8862], ["O", 0.8548, 0.5547, 0.5634], ["Ti", 0.5255, 0.4822, 0.4394], ["Ti", 0.2328, 0.6599, 0.4862], ["Ti", 0.9146, 0.4525, 0.3092], ["O", 0.1177, 0.9089, 0.2903], ["O", 0.0917, 0.6121, 0.296], ["O", 0.8005, 0.6676, 0.6515], ["O", 0.8542, 0.2522, 0.7157], ["O", 0.8671, 0.5983, 0.2967], ["O", 0.1341, 0.6428, 0.568], ["O", 0.0018, 0.658, 0.782], ["O", 0.2615, 0.8069, 0.6622], ["O", 0.5032, 0.3466, 0.2954], ["O", 0.2298, 0.6004, 0.4201], ["O", 0.7221, 0.3586, 0.3188], ["Ti", 0.0406, 0.7483, 0.3191], ["Ti", 0.5374, 0.9444, 0.509], ["O", 0.6672, 0.5188, 0.3897], ["O", 0.726, 0.0784, 0.5456], ["O", 0.7816, 0.0131, 0.2498], ["O", 0.6666, 0.0252, 0.4452], ["O", 0.1267, 0.4429, 0.4995], ["O", 0.6032, 0.1834, 0.7515], ["O", 0.0469, 0.4472, 0.7841], ["Lu", 0.6867, 0.2546, 0.5564], ["O", 0.4784, 0.9354, 0.8364], ["O", 0.8827, 0.9803, 0.4672], ["O", 0.693, 0.8123, 0.3786], ["O", 0.5306, 0.3053, 0.576], ["O", 0.1927, 0.6716, 0.8615], ["O", 0.2419, 0.1709, 0.3489], ["Ti", 0.3196, 0.3316, 0.2998], ["O", 0.6037, 0.8298, 0.5379], ["O", 0.6365, 0.1879, 0.2315], ["O", 0.245, 0.2601, 0.242], ["Ti", 0.0986, 0.2039, 0.3862], ["O", 0.2501, 0.4259, 0.7322], ["O", 0.0157, 0.1758, 0.748], ["O", 0.2052, 0.8136, 0.492], ["O", 0.2756, 0.1291, 0.5337], ["Lu", 0.2347, 0.5702, 0.3375], ["O", 0.0115, 0.595, 0.676], ["O", 0.1723, 0.3508, 0.3419], ["O", 0.6406, 0.1024, 0.3263], ["O", 0.3509, 0.0887, 0.6429], ["O", 0.6291, 0.628, 0.4822], ["Ti", 0.8526, 0.0642, 0.7177], ["O", 0.6041, 0.1294, 0.64], ["O", 0.099, 0.3578, 0.653], ["O", 0.6169, 0.8522, 0.6498], ["O", 0.3872, 0.0603, 0.2955], ["Ti", 0.3674, 0.2308, 0.5996], ["Ti", 0.5187, 0.6373, 0.5346], ["Ti", 0.5594, 0.2081, 0.2916], ["O", 0.8215, 0.3551, 0.6239], ["H", 0.872, 0.016, 0.2457], ["H", 0.0875, 0.1217, 0.2359], ["H", 0.3939, 0.5539, 0.2448], ["H", 0.0355, 0.978, 0.257], ["H", 0.1051, 0.4221, 0.9095], ["H", 0.0449, 0.3402, 0.8563], ["H", 0.337, 0.5809, 0.7684], ["H", 0.8476, 0.4331, 0.901]]}, "structure_after_r2scan": {"lattice_angstrom": [[11.46, 0.0, 0.0], [-5.73, 9.924, 0.0], [0.0, 0.0, 24.417]], "sites_fractional": [["Mo", 0.1712, 0.7126, 0.0647], ["Se", 0.8379, 0.3778, 0.9974], ["Se", 0.837, 0.378, 0.1326], ["Mo", 0.3381, 0.0449, 0.0633], ["Se", 0.0049, 0.7119, 0.9962], ["Se", 0.0047, 0.7124, 0.133], ["Mo", 0.172, 0.2118, 0.0645], ["Se", 0.8383, 0.8783, 0.9959], ["Se", 0.8367, 0.8764, 0.132], ["Mo", 0.339, 0.5455, 0.064], ["Se", 0.0049, 0.2109, 0.9969], ["Se", 0.0048, 0.2107, 0.1329], ["Mo", 0.5038, 0.8775, 0.0638], ["Se", 0.1714, 0.5455, 0.9976], ["Se", 0.1722, 0.5453, 0.1327], ["Mo", 0.5052, 0.3791, 0.063], ["Se", 0.1708, 0.0451, 0.9959], ["Se", 0.1729, 0.0447, 0.1318], ["Mo", 0.6713, 0.7113, 0.0636], ["Se", 0.3373, 0.3784, 0.9956], ["Se", 0.3402, 0.3801, 0.1314], ["Mo", 0.838, 0.0441, 0.0643], ["Se", 0.5047, 0.7116, 0.9956], ["Se", 0.5051, 0.7117, 0.1322], ["Mo", 0.6701, 0.2112, 0.0642], ["Se", 0.3372, 0.8773, 0.9957], ["Se", 0.3386, 0.8796, 0.1323], ["Mo", 0.8386, 0.5458, 0.0645], ["Se", 0.505, 0.2116, 0.9952], ["Se", 0.5025, 0.2125, 0.1311], ["Mo", 0.0046, 0.8782, 0.0643], ["Se", 0.6732, 0.5458, 0.9955], ["Se", 0.6707, 0.5447, 0.1321], ["Mo", 0.0045, 0.3774, 0.0651], ["Se", 0.6713, 0.0447, 0.996], ["Se", 0.6708, 0.044, 0.1311], ["O", 0.2453, 0.3159, 0.5879], ["O", 0.4189, 0.3671, 0.6614], ["Ti", 0.5509, 0.6749, 0.3404], ["O", 0.012, 0.1722, 0.535], ["O", 0.0577, 0.8593, 0.6989], ["O", 0.4709, 0.2932, 0.4528], ["O", 0.6885, 0.4164, 0.6833], ["O", 0.7207, 0.9937, 0.7706], ["O", 0.9635, 0.227, 0.4251], ["O", 0.8536, 0.9059, 0.6959], ["Ti", 0.1024, 0.8183, 0.4371], ["Ti", 0.8559, 0.5203, 0.6391], ["Ti", 0.2594, 0.0114, 0.3456], ["O", 0.4418, 0.7535, 0.3353], ["Ti", 0.5754, 0.0145, 0.7755], ["O", 0.3822, 0.6728, 0.7707], ["Ti", 0.8658, 0.8778, 0.4023], ["Ti", 0.6777, 0.498, 0.3187], ["Ti", 0.6044, 0.527, 0.6624], ["Ti", 0.4205, 0.9735, 0.65], ["O", 0.0201, 0.582, 0.4705], ["Ti", 0.322, 0.7755, 0.8147], ["Ti", 0.7553, 0.1422, 0.2674], ["O", 0.8328, 0.2923, 0.4901], ["O", 0.9113, 0.3032, 0.2724], ["O", 0.6415, 0.6279, 0.2924], ["O", 0.353, 0.6462, 0.5413], ["O", 0.076, 0.0583, 0.6208], ["Ti", 0.0495, 0.3341, 0.7309], ["O", 0.3749, 0.5208, 0.2822], ["Ti", 0.037, 0.1869, 0.6093], ["Ti", 0.4944, 0.7347, 0.6998], ["Ti", 0.3791, 0.1194, 0.4698], ["Ti", 0.838, 0.113, 0.4761], ["O", 0.505, 0.0874, 0.5069], ["O", 0.9635, 0.026, 0.3632], ["O", 0.5588, 0.5788, 0.5978], ["O", 0.5594, 0.619, 0.7107], ["O", 0.9508, 0.7761, 0.3811], ["Ti", 0.2112, 0.339, 0.5106], ["O", 0.4235, 0.8207, 0.4596], ["Ti", 0.016, 0.5501, 0.8306], ["O", 0.19, 0.238, 0.4509], ["O", 0.1894, 0.8143, 0.3699], ["Ti", 0.004, 0.6841, 0.5381], ["Ti", 0.2885, 0.708, 0.6025], ["O", 0.8638, 0.4997, 0.8702], ["Ti", 0.7079, 0.2559, 0.6892], ["O", 0.8478, 0.8828, 0.5811], ["Ti", 0.9794, 0.4095, 0.4511], ["Ti", 0.7314, 0.9367, 0.5945], ["O", 0.0369, 0.8186, 0.5868], ["O", 0.425, 0.8904, 0.5835], ["O", 0.4476, 0.5311, 0.3859], ["O", 0.2517, 0.8375, 0.7676], ["O", 0.3504, 0.616, 0.654], ["O", 0.9619, 0.7835, 0.4865], ["O", 0.0028, 0.0276, 0.2359], ["O", 0.1752, 0.9976, 0.4399], ["O", 0.3909, 0.4622, 0.4975], ["Lu", 0.5088, 0.9382, 0.3822], ["Lu", 0.044, 0.9814, 0.5294], ["O", 0.4015, 0.0469, 0.4011], ["O", 0.4849, 0.9067, 0.7166], ["Ti", 0.1061, 0.7434, 0.7194], ["O", 0.949, 0.4284, 0.3778], ["Ti", 0.9348, 0.8458, 0.6481], ["O", 0.8603, 0.0958, 0.6373], ["Ti", 0.2918, 0.4262, 0.6631], ["O", 0.0257, 0.3921, 0.8855], ["O", 0.8513, 0.5429, 0.5635], ["Ti", 0.527, 0.4763, 0.4391], ["Ti", 0.2316, 0.6513, 0.4849], ["Ti", 0.9139, 0.4452, 0.3089], ["O", 0.1135, 0.9024, 0.2915], ["O", 0.0909, 0.6036, 0.2985], ["O", 0.797, 0.6568, 0.6519], ["O", 0.8555, 0.2424, 0.7157], ["O", 0.8669, 0.5919, 0.298], ["O", 0.134, 0.6342, 0.5672], ["O", 0.9989, 0.6511, 0.7789], ["O", 0.2623, 0.7989, 0.6612], ["O", 0.5014, 0.3405, 0.2962], ["O", 0.2231, 0.5891, 0.4186], ["O", 0.7201, 0.3526, 0.3146], ["Ti", 0.0384, 0.7406, 0.3201], ["Ti", 0.5371, 0.9362, 0.5088], ["O", 0.6678, 0.5089, 0.3905], ["O", 0.7242, 0.0699, 0.5463], ["O", 0.7739, 0.0019, 0.2525], ["O", 0.6675, 0.0186, 0.4456], ["O", 0.128, 0.4361, 0.4995], ["O", 0.6051, 0.1757, 0.7523], ["O", 0.0503, 0.4452, 0.7818], ["Lu", 0.6861, 0.2454, 0.5573], ["O", 0.4749, 0.9272, 0.836], ["O", 0.8827, 0.9722, 0.4674], ["O", 0.692, 0.8086, 0.3799], ["O", 0.5303, 0.2982, 0.5765], ["O", 0.186, 0.6711, 0.86], ["O", 0.2412, 0.1646, 0.3493], ["Ti", 0.3195, 0.324, 0.2987], ["O", 0.6036, 0.8223, 0.5379], ["O", 0.6313, 0.178, 0.2305], ["O", 0.2462, 0.2504, 0.2413], ["Ti", 0.1009, 0.1987, 0.3855], ["O", 0.2494, 0.4134, 0.7328], ["O", 0.0148, 0.1645, 0.7482], ["O", 0.2064, 0.8064, 0.4916], ["O", 0.2751, 0.1221, 0.5338], ["Lu", 0.2406, 0.5666, 0.3355], ["O", 0.012, 0.5886, 0.6739], ["O", 0.1741, 0.3462, 0.3418], ["O", 0.6376, 0.099, 0.3262], ["O", 0.3513, 0.0805, 0.6425], ["O", 0.6311, 0.6219, 0.4825], ["Ti", 0.852, 0.0563, 0.7179], ["O", 0.6043, 0.1205, 0.6405], ["O", 0.0985, 0.3487, 0.6536], ["O", 0.6115, 0.843, 0.6496], ["O", 0.3848, 0.0502, 0.2955], ["Ti", 0.3659, 0.2219, 0.5993], ["Ti", 0.52, 0.63, 0.5342], ["Ti", 0.5564, 0.2005, 0.29], ["O", 0.8201, 0.3459, 0.6249], ["H", 0.8662, 0.0096, 0.2472], ["H", 0.0843, 0.1171, 0.2357], ["H", 0.4018, 0.5478, 0.2447], ["H", 0.0304, 0.9728, 0.2568], ["H", 0.0865, 0.4331, 0.9164], ["H", 0.0613, 0.3457, 0.8646], ["H", 0.3343, 0.5736, 0.7701], ["H", 0.8322, 0.4302, 0.8978]]}, "definitions": "The barrier for holes is the channel's valence edge less the insulator's, and that for electrons is the insulator's conduction edge less the channel's. By our own rule, the glass's valence edge passes over one filled level for every 20 anions, which in oxides usually puts it 0.2 to 0.7 eV under the highest, and with nitrogen can put it further. Its conduction edge passes over up to as many empty levels that are spread over fewer than ten atoms.", "run_times": ["r²SCAN and HSE06 on the channel in our DFT code, 2 runs (3 to 12 atoms): 10 to 58 s each on 16 vCPUs (AMD EPYC).", "melt, quench and vibrations of the glass with PET-MAD, 6 runs (106 atoms): 2,123 to 3,692 s each on 4 vCPUs (AMD EPYC).", "r²SCAN relaxation of the glass in our DFT code, 6 runs (106 atoms): 221 to 497 s each on 16 vCPUs (AMD EPYC).", "levels of the glass in our DFT code, once with HSE06 and twice with dielectric-dependent PBE0, 6 runs (106 atoms): 310 to 651 s each on 16 vCPUs (AMD EPYC, Intel Xeon).", "melt and quench of the film with PET-MAD, 16 runs (133 atoms): 1,618 to 2,297 s each on 4 vCPUs (AMD EPYC).", "relaxation of the sheet on the film with PET-MAD and D3, 16 runs (169 atoms): 446 to 857 s each on 4 vCPUs (AMD EPYC).", "r²SCAN+rVV10 relaxation of the stack in our DFT code, 15 runs (169 atoms): 89 to 250 s each on 16 vCPUs (AMD EPYC).", "r²SCAN+rVV10 relaxation of the stack in our DFT code, with no result as it stopped with an error, 2 runs: 233 to 266 s each on 16 vCPUs (AMD EPYC, Intel Xeon)."]}